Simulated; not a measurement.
{"formula": "Cu3Au", "space_group": "Pm-3m", "property": "core-level shift in X-ray photoemission", "of": {"line": "Cu 2p", "reference": "copper, in space group 225"}, "method": {"name": "r²SCAN without spin–orbit coupling, with a core electron lifted to the Fermi level on one atom in a supercell of 64 atoms, and the valence electrons relaxed (ΔSCF). Our own script subtracts the reference crystal's result", "program": "VASP 6.6.1", "known_error": "In our tests on 43 lines of metals it missed the measured shifts by 0.3 eV on average, and Pd's and Pt's in intermetallics were about 0.6 too high."}, "notes": ["A positive shift is a higher binding energy than the reference's. The initial-state part is from the level's depth in the ground state, and the screening part is positive where the hole is screened less well than in the reference. Satellites, vibrations and surfaces are left out.", "The level's depth is from the crystal's own cell, and the screening part from two runs of the supercell with the same settings, with the hole and without. There the hole's atom is a species of its own, and the others may have softer PAW files.", "The reference was calculated at its measured structure."], "structure": {"cell": {"a": 3.734}, "sites": [["Cu", "3c", 0, 0.5, 0.5], ["Au", "1a", 0, 0, 0]], "relaxed_in": "r²SCAN", "starting_structure": "a measured one from the Crystallography Open Database"}, "values": {"binding_energy_from_the_fermi_level_eV": 932.61, "binding_energy_shift_eV": -0.09, "initial_state_part_eV": -0.22, "screening_part_eV": 0.13, "counted_from": "the Fermi level", "reference_counted_from": "the Fermi level"}, "ground_state": {"method": "r²SCAN", "program": "our DFT code", "energy_above_hull_meV_per_atom": 0, "magnetic_order": "none"}, "run_times": {"this_property": ["VASP, r²SCAN ground state with its core levels, 2 runs: 18 s (1 atom, 26×26×26 k-mesh) and 42 s (4 atoms, 4,394 k-points) on 16 vCPUs (AMD EPYC).", "VASP, r²SCAN ΔSCF core-level binding energy from a ground state and a core-hole run, 2 runs: 3.9 min (27 atoms, 4×4×4 k-mesh) and 15 min (64 atoms, 3×3×3 k-mesh) on 16 vCPUs.", "Together these used 5.2 vCPU-hours.", "Its runs, timed or not, include those on its reference."]}}